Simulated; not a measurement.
{"formula": "Sc3CoSi3", "space_group": "C2/m", "property": "altermagnetism and spin splitting", "method": {"name": "r²SCAN", "program": "dft", "known_error": "Its classing of a given order agreed with a second analysis for all 137 antiferromagnets in our tests, so it is as sure as the calculated order and structure."}, "notes": ["The remaining notes are on the crystal's structure and ground state.", "r²SCAN can give a metal moments that are too large, or that the real one lacks, and can choose the wrong order."], "caution": "The crystal's structure or ground state is in some doubt; see the notes after the results.", "values": {"is_altermagnet": false, "largest_spin_moment_within_a_sphere_μB": 0.7}, "structure": {"cell": {"a": 9.833, "b": 3.969, "c": 12.745, "beta": 110.63}, "sites": [["Sc", "4i", 0.025, 0, 0.3799], ["Sc", "4i", 0.0991, 0, 0.9194], ["Sc", "4i", 0.2443, 0, 0.2271], ["Co", "4i", 0.2535, 0, 0.5862], ["Si", "4i", 0.3644, 0, 0.4541], ["Si", "4i", 0.3812, 0, 0.9241], ["Si", "4i", 0.4533, 0, 0.7592]], "relaxed_in": "r²SCAN", "starting_structure": "a calculated one from the Open Quantum Materials Database"}, "ground_state": {"method": "r²SCAN", "program": "dft", "energy_above_hull_meV_per_atom": 0, "magnetic_order": "antiferromagnetic", "kind_of_order_is_decided_in_this_method": false}, "notes_on_the_results": {"notes": ["In the calculated order, spins are parallel out to 9.83 Å, and opposed in 1/3 of the Co–Co pairs at 9.94 Å and in none at 10.16 Å. The real crystal's pattern can be another.", "It isn't an altermagnet, since a translation takes one spin's atoms to the other's, which makes the two spins' bands the same at every k-point. None of the orders that were searched is one.", "The remaining notes are on the crystal's structure and ground state.", "Learned potentials relaxed some other structures of this formula and put them higher, and DFT didn't calculate them, so one may still be lower.", "The magnetic order is undecided, since the lowest states are too close to rank with confidence."]}}